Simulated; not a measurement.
{"formula": "Zr6Nb2O17", "space_group": "C2", "property": "orbital make-up of the electronic states", "method": {"name": "r²SCAN, with Löwdin's projections of the states", "program": "our DFT code", "known_error": "In our tests on 61 crystals, our DFT code and VASP agreed within 0.05 eV on a centre and 1 point on a share nine times in ten, but another choice of orbitals often changes a share by 10 to 60% of itself, and typically moves a centre by 0.1 eV, or by 0.3 for an early metal's d and 0.7 for a metal's p."}, "notes": ["Our DFT code projects the states on free atoms' orbitals, made orthogonal by Löwdin's method, and our own script averages over energy, so counts and shares are approximate.", "A shell's centre is the mean energy of the middle 80% of its filled states, over all its element's atoms, and its marks are the means around their 10% and 90% points. Its count includes its share of the bonds, so a formally empty shell has one too.", "What a shell has below the lowest energy that is counted, as in the 2s bands of N, O and F, is left out, so its count can be short.", "Energies are from the valence-band top, and states are counted down to −12 eV. A shell may have gaps between its marks, so its centre is a mean and needn't be a level. Weight in a distant band can pull a mark far out, and the centre too.", "The shares of the highest filled and the lowest empty state are means over any states that are degenerate with them. Those within 0.3 eV can differ, since a flatter band nearby can outweigh that state.", "The rest of the states lies in shells that aren't named, such as most elements' outer s, or in no orbital, as between the atoms. Most metals' empty p shells aren't projected on, so their neighbours' counts and shares take in part of that weight.", "The remaining notes are on the crystal's structure and ground state.", "In a wide-gap oxide of Ti, V, Nb, Ta, Mo or W, the gap in r²SCAN is typically 0 to 15% below the measured edge of absorption, by our tests."], "structure": {"cell": {"a": 41.522, "b": 5.25, "c": 4.98, "beta": 95.91}, "sites": [["Zr", "2a", 0, 0.0031, 0], ["Zr", "2b", 0, 0.5, 0.5], ["Zr", "4c", 0.0648, 0.1277, 0.5385], ["Zr", "4c", 0.1271, 0.1965, 0.1274], ["Zr", "4c", 0.1275, 0.6921, 0.6042], ["Zr", "4c", 0.1903, 0.619, 0.19], ["Zr", "4c", 0.2484, 0.6994, 0.7353], ["Nb", "4c", 0.0653, 0.6298, 0.0794], ["Nb", "4c", 0.1877, 0.123, 0.652], ["O", "4c", 0.0233, 0.1755, 0.714], ["O", "4c", 0.0261, 0.6708, 0.8329], ["O", "4c", 0.0355, 0.3503, 0.2539], ["O", "4c", 0.0353, 0.8379, 0.3024], ["O", "4c", 0.083, 0.3192, 0.8979], ["O", "4c", 0.0843, 0.8054, 0.782], ["O", "4c", 0.0955, 0.4299, 0.3828], ["O", "4c", 0.0953, 0.9146, 0.2876], ["O", "4c", 0.1412, 0.0484, 0.7807], ["O", "4c", 0.1426, 0.5429, 0.9688], ["O", "4c", 0.1583, 0.3898, 0.4426], ["O", "4c", 0.1586, 0.8987, 0.3482], ["O", "4c", 0.1957, 0.257, 0.0025], ["O", "4c", 0.1969, 0.787, 0.8265], ["O", "4c", 0.2178, 0.3982, 0.5193], ["O", "4c", 0.2192, 0.9241, 0.4155], ["O", "4c", 0.244, 0.5597, 0.1065]], "relaxed_in": "r²SCAN", "starting_structure": "a calculated one from the Materials Project"}, "values": {"filled_shells": {"Zr 4d": {"electrons_per_atom": 1.7, "centre_eV": -3.53, "lower_mark_eV": -5.2, "upper_mark_eV": -1.4}, "Nb 4d": {"electrons_per_atom": 2.4, "centre_eV": -4.16, "lower_mark_eV": -5.3, "upper_mark_eV": -1.9}, "O 2p": {"electrons_per_atom": 4.9, "centre_eV": -2.59, "lower_mark_eV": -4.9, "upper_mark_eV": -0.7}}, "shares_within_0.3_eV_of_the_valence_band_top_percent": {"O 2p": 95, "Zr 4d": 3, "Nb 4d": 1, "the rest": 2}, "shares_within_0.3_eV_of_the_conduction_band_bottom_percent": {"Nb 4d": 65, "O 2p": 16, "Zr 4d": 14, "the rest": 4}, "shares_of_the_highest_filled_state_percent": {"O 2p": 96, "Nb 4d": 2, "Zr 4d": 2, "the rest": 1}, "shares_of_the_lowest_empty_state_percent": {"Nb 4d": 62, "Zr 4d": 20, "O 2p": 13, "the rest": 5}}, "ground_state": {"method": "r²SCAN", "program": "our DFT code", "energy_above_hull_meV_per_atom": 20, "magnetic_order": "none"}, "run_times": {"this_property": ["Our DFT code, r²SCAN single point with density of states (50 atoms, 5×5×5 k-mesh, 11×11×11 k-mesh for the density of states): 15 min on 16 vCPUs (AMD EPYC)."]}}